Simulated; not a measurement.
{"formula": "La2Zn3AlGe4", "space_group": "P-4m2", "property": "relaxed structure and formation energy", "method": {"name": "r²SCAN", "program": "dft", "known_error": "On alloys and other crystals with few anions or none in our tests, it missed measured formation enthalpies by 0.05 eV per atom and volumes by 1.5% on average. Its competing phases and elements may have used any of our builds. Put on one zero, their energies agreed within 0.13 meV per atom in nine of ten, but about one magnetic run in fifty ended in another state."}, "notes": ["A learned potential took the relaxation's first steps, and DFT finished it. No distortion of lower symmetry was looked for, except any that an order of spins or orbitals brings, so the crystal may be unstable against one.", "The hull is built from a list of measured and predicted phases of these elements, in the same method. Most of those were relaxed by a learned potential and then loosely by DFT, which in a few left the potential's cell as it was.", "The states at the Fermi level are averaged over about 0.1 eV.", "A label such as Zn1 counts that element's sites, in the structure's order.", "The formation energy is relative to double hcp La, hcp Zn, fcc Al and diamond Ge.", "Our list of phases has no other structure of this formula, so none was compared."], "values": {"formation_energy_eV_per_atom": -0.467, "energy_above_hull_meV_per_atom": 80, "cohesive_energy_eV_per_atom": 3.61, "band_gap_eV": 0.0, "states_at_fermi_level_per_eV_per_atom": 0.3, "unenhanced_sommerfeld_coefficient_mJ_per_K2_per_mol_of_atoms": 0.71, "density_g_per_cm3": 6.49, "volume_Å3_per_atom": 20.26, "magnetic_order": "none", "dimensions_of_bonding": 3, "is_polar": false, "nearest_neighbours_Å": {"Zn–Ge": 2.46, "Al–Ge": 2.6, "La–Ge": 3.25}, "neighbours": {"La": "8 Ge (4 at 3.25 and 4 at 3.48 Å), 7 Zn (4 at 3.41, 2 at 3.43 and 1 at 3.51 Å) and 2 Al at 3.43 Å [1 more Ge at 3.82 Å]", "Zn1": "4 Ge at 2.60 Å, 4 Al at 3.22 Å and 4 La at 3.43 Å", "Zn2": "5 Ge (1 at 2.46 and 4 at 2.56 Å) and 5 La (4 at 3.41 and 1 at 3.51 Å)", "Al": "4 Ge at 2.60 Å, 4 Zn at 3.22 Å and 4 La at 3.43 Å", "Ge1 and Ge2": "4 Zn at 2.56 Å, 4 Ge at 3.22 Å and 4 La at 3.25 Å", "Ge3": "3 Zn (1 at 2.46 and 2 at 2.60 Å), 2 Al at 2.60 Å and 4 La at 3.48 Å [1 more La at 3.82 Å]"}, "shortest_distances_of_other_pairs_Å": {"Zn–Zn": 3.99}, "lowest_mixture_of_other_formulas": [{"formula": "LaZnAlGe2", "space_group": "P3m1", "share_of_atoms": 0.5, "formation_energy_eV_per_atom": -0.558, "structure_is_by_analogy": true}, {"formula": "La2Zn6Ge3", "space_group": "P-62m", "share_of_atoms": 0.2, "formation_energy_eV_per_atom": -0.513, "structure_is_from": "the Materials Project"}, {"formula": "La2Zn3Ge6", "space_group": "Cmcm", "share_of_atoms": 0.2, "formation_energy_eV_per_atom": -0.484, "structure_is_from": "the Materials Project"}, {"formula": "La3Zn4Ge4", "space_group": "Immm", "share_of_atoms": 0.1, "formation_energy_eV_per_atom": -0.694, "structure_is_from": "OQMD"}], "energy_above_that_mixture_meV_per_atom": 80}, "structure": {"cell": {"a": 4.549, "c": 9.793}, "sites": [["La", "2g", 0, 0.5, 0.2624], ["Zn", "1a", 0, 0, 0], ["Zn", "2g", 0, 0.5, 0.6207], ["Al", "1b", 0.5, 0.5, 0], ["Ge", "1c", 0.5, 0.5, 0.5], ["Ge", "1d", 0, 0, 0.5], ["Ge", "2g", 0, 0.5, 0.8721]], "relaxed_in": "r²SCAN", "before_relaxation": {"source": "a calculated one from the Alexandria database", "space_group": "P-4m2", "cell": {"a": 4.576, "c": 9.835}, "sites": [["La", "2g", 0, 0.5, 0.2563], ["Zn", "1a", 0, 0, 0], ["Zn", "2g", 0, 0.5, 0.6224], ["Al", "1b", 0.5, 0.5, 0], ["Ge", "1c", 0.5, 0.5, 0.5], ["Ge", "1d", 0, 0, 0.5], ["Ge", "2g", 0, 0.5, 0.8735]]}}, "notes_on_the_results": {"notes": ["No lower state came from starting with parallel or opposed spins."]}, "run_times": {"relaxation_and_ground_state": ["The learned potential PET-MAD, first guess at the structure, which DFT may not use (10 atoms): 11 s on 4 vCPUs (AMD EPYC).", "r²SCAN single point, 8 runs (10 atoms): from 16 s (192 k-points, light settings) to 41 s (192 k-points, spin-polarised, light settings) on 4 vCPUs (Intel Xeon), summing to 3.9 min.", "r²SCAN single point, 4 runs (20 atoms, spin-polarised, light settings): from 7 s (98 k-points) to 32 s (96 k-points) on 16 vCPUs, summing to 63 s.", "r²SCAN relaxation (10 atoms, 196 k-points, 6 steps): 17 s on 16 vCPUs (Intel Xeon).", "r²SCAN single point with band energies (10 atoms, 216 k-points, bands at 121 k-points): 12 s on 16 vCPUs (Intel Xeon).", "Together these used 41 vCPU-minutes."]}}